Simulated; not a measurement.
{"material": "SrSnO₃/Ba₀.₅Sr₀.₅HfO₃ on SrSnO₃(001)", "family": "junctions of perovskite oxides", "design": {"substrate": "SrSnO3", "face": "001", "first": "SrSnO3", "second": "Ba0.5Sr0.5HfO3"}, "junction": "SrSnO₃/Ba₀.₅Sr₀.₅HfO₃ on SrSnO₃(001)", "structure": "perovskite", "substrate": "SrSnO₃", "face": "(001)", "method": {"program": "dft", "version": "0.2.0 for most permittivities and relaxations of superlattices", "settings": "PAW at 520 eV. Each layer is relaxed in r²SCAN as a strained bulk crystal. Its band edges are those of a dielectric-dependent hybrid, which is PBE0 with its share of exact exchange set once to the inverse of the layer's electronic permittivity in r²SCAN. r²SCAN adds the shifts from a finer k-mesh and from spin–orbit coupling. The potentials at the atoms of an r²SCAN superlattice line up the two layers, whose middles are held while the interfaces relax, and the barriers are the mean of its two interfaces'."}, "check_against_measurements": {"summary": "The barrier for holes was compared with five measured junctions (Schafranek et al., 2011; Treske et al., 2015; Baniecki et al., 2017; Kim et al., 2019; Hoffmann et al., 2026), which are too few for a verdict. Two of the five are photoemission values that their authors think 0.3 and 0.4 eV too small, and two more junctions were left out since laboratories disagree. Its mean error was 0.58 eV in a value, more than the measured values' mean size of 0.34 eV, and 0.43 eV in a change between two junctions, which beats predicting no change (0.73 eV) only through one of the five. Two barriers calculated as 1.1 eV were measured as 0.16 and 0.30 eV, and one calculated as −0.54 eV as 0.15 eV. HSE06, which hadn't been chosen beforehand, did better on the same five, with 0.37 eV in a value and 0.16 eV in a change. The barrier for electrons did worse than predicting no change, with a mean error of 1.2 eV on six junctions, whose values were derived from valence offsets and gaps, or from tunnelling fits that their authors call underestimates (Kim et al., 2017 and 2019; Cho et al., 2021). Alloys and the gaps are unchecked.", "properties": {"barrier for holes": {"bar": "missed, with too few cases, an error in a change of 0.43 eV, against a bar of 0.35 and 0.73 for predicting no change, and an error in a value of 0.58 eV, against a bar of 0.17", "least_change_taken_as_resolved": "0.75 eV"}}, "failed": {"barrier for electrons": "an error in a change of 0.83 eV, against a bar of 0.13 and 0.27 for predicting no change"}}, "warnings": "An alloy is one small ordered cell, the interfaces are undoped, and the atoms don't vibrate. Whether a layer could be grown, or would relax its strain, separate or take another structure, is untested. Each bulk layer keeps a centre of inversion, so a ferroelectric is calculated unpolarised. The superlattice's free planes can polarise. In five junctions with a titanate, barring their moves in the plane changed the r²SCAN line-up by up to 0.05 eV. Relaxed in the DFT code's r²SCAN, eleven alloys' lattice constants lay from 0.1% below to 0.8% above the interpolated ones, so an alloy's strains can be out by that much. Two B cations in equal amounts are in rock-salt order, whose gap may be far from a random alloy's. The layers share an AO plane at one interface and a BO₂ plane at the other, and the barriers are the mean of the two. Those planes leave no charge even where the cations' valences differ, so any electron gas is left out.", "definitions": "The barrier for electrons is the second layer's conduction edge less the first's, and that for holes is the first's valence edge less the second's. Of the four methods, the last is the result, and the only one that the check against measurements speaks of. The substrate only sets the lattice in the plane. Strain is positive under tension, against a lattice that in an alloy is interpolated linearly between calculated ones.", "barriers_from_the_first_layer_into_the_second_eV": {"r²SCAN": {"electrons": 1.852, "holes": 0.029}, "HSE06": {"electrons": 2.05, "holes": -0.079}, "dielectric-dependent hybrid": {"electrons": 2.038, "holes": -0.172}, "that hybrid with spin–orbit coupling": {"electrons": 1.947, "holes": -0.241}}, "calculated_alignment": "staggered (type II)", "layers": [{"material": "SrSnO₃", "is_an_ordered_model_of_an_alloy": false, "strains_along_the_cell_vectors_in_the_plane_percent": [0.0, 0.0], "principal_strains_in_the_plane_percent": [0.0, 0.0], "strain_along_the_growth_percent": -0.06, "mean_bonds_A": {"Sn–O": 2.06}, "mean_B_O_B_angles_degrees": {"in the plane": 158.3, "across the plane": 158.1}, "electronic_permittivity_r2scan": 3.98, "share_of_exact_exchange": 0.251, "orbitals_of_the_edges_r2scan": {"valence": {"O 2p": 0.992, "Sr 4p": 0.006}, "conduction": {"O 2s": 0.236, "O 2p": 0.208, "Sn 5s": 0.456, "Sr 4s": 0.007, "Sr 5s": 0.092}}, "gap_eV": {"r²SCAN": 2.631, "HSE06": 3.542, "dielectric-dependent hybrid": 4.276, "that hybrid with spin–orbit coupling": 4.281}, "structure_before_relaxing_A": {"symbols": ["O", "O", "O", "O", "O", "O", "O", "O", "O", "O", "O", "O", "Sn", "Sn", "Sn", "Sn", "Sr", "Sr", "Sr", "Sr"], "cell": [[5.723, 0.0, 0.0], [0.0, 5.723, 0.0], [0.0, 0.0, 8.094]], "positions": [[1.287675, 1.573825, -0.202339], [4.149175, 1.287675, 0.202339], [1.573825, 4.435325, -0.202339], [4.435325, 4.149175, 0.202339], [0.286166, 0.0, 2.0235], [2.575334, 2.8615, 2.0235], [1.287675, 1.573825, 4.249339], [4.149175, 1.287675, 3.844661], [1.573825, 4.435325, 4.249339], [4.435325, 4.149175, 3.844661], [-0.286166, 0.0, 6.0705], [3.147666, 2.8615, 6.0705], [0.0, 0.0, 0.0], [2.8615, 2.8615, 0.0], [0.0, 0.0, 4.047], [2.8615, 2.8615, 4.047], [2.8615, 0.0, 2.0235], [0.0, 2.8615, 2.0235], [2.8615, 0.0, 6.0705], [0.0, 2.8615, 6.0705]]}, "structure_after_relaxing_A": {"symbols": ["O", "O", "O", "O", "O", "O", "O", "O", "O", "O", "O", "O", "Sn", "Sn", "Sn", "Sn", "Sr", "Sr", "Sr", "Sr"], "cell": [[5.723, 0.0, 0.0], [0.0, 5.723, 0.0], [0.0, 0.0, 8.089537]], "positions": [[1.243903, 1.615774, 7.803698], [4.105403, 1.245726, 0.285839], [1.617597, 4.477274, 7.803698], [4.479097, 4.107226, 0.285839], [0.38416, 0.076092, 2.022384], [2.47734, 2.937592, 2.022384], [1.243903, 1.615774, 4.330608], [4.105403, 1.245726, 3.758929], [1.617597, 4.477274, 4.330608], [4.479097, 4.107226, 3.758929], [5.33884, -0.076092, 6.067153], [3.24566, 2.785408, 6.067153], [0.0, 0.0, -0.0], [2.8615, 2.8615, -0.0], [-0.0, 0.0, 4.044769], [2.8615, 2.8615, 4.044769], [2.892675, -0.151391, 2.022384], [-0.031175, 2.710109, 2.022384], [2.830325, 0.151391, 6.067153], [0.031175, 3.012891, 6.067153]]}}, {"material": "Ba₀.₅Sr₀.₅HfO₃", "is_an_ordered_model_of_an_alloy": true, "strains_along_the_cell_vectors_in_the_plane_percent": [-2.07, -2.07], "principal_strains_in_the_plane_percent": [-2.07, -2.07], "strain_along_the_growth_percent": 1.88, "mean_bonds_A": {"Hf–O": 2.072}, "mean_B_O_B_angles_degrees": {"in the plane": 159.9, "across the plane": 180.0}, "electronic_permittivity_r2scan": 4.23, "share_of_exact_exchange": 0.236, "orbitals_of_the_edges_r2scan": {"valence": {"O 2p": 0.979, "Ba 5p": 0.01}, "conduction": {"O 2p": 0.021, "Hf 5d": 0.978}}, "gap_eV": {"r²SCAN": 4.512, "HSE06": 5.514, "dielectric-dependent hybrid": 6.142, "that hybrid with spin–orbit coupling": 5.987}, "structure_before_relaxing_A": {"symbols": ["O", "O", "O", "O", "O", "O", "O", "O", "O", "O", "O", "O", "Hf", "Hf", "Hf", "Hf", "Ba", "Sr", "Ba", "Sr"], "cell": [[5.723, 0.0, 0.0], [0.0, 5.723, 0.0], [0.0, 0.0, 8.368395]], "positions": [[1.287675, 1.573825, -0.209227], [4.149175, 1.287675, 0.209227], [1.573825, 4.435325, -0.209227], [4.435325, 4.149175, 0.209227], [0.286127, 0.0, 2.092099], [2.575373, 2.8615, 2.092099], [1.573825, 1.287675, 4.393424], [4.435325, 1.573825, 3.974971], [1.287675, 4.149175, 4.393424], [4.149175, 4.435325, 3.974971], [-0.286127, 0.0, 6.276296], [3.147627, 2.8615, 6.276296], [0.0, 0.0, 0.0], [2.8615, 2.8615, 0.0], [0.0, 0.0, 4.184198], [2.8615, 2.8615, 4.184198], [2.8615, 0.0, 2.092099], [0.0, 2.8615, 2.092099], [2.8615, 0.0, 6.276296], [0.0, 2.8615, 6.276296]]}, "structure_after_relaxing_A": {"symbols": ["O", "O", "O", "O", "O", "O", "O", "O", "O", "O", "O", "O", "Hf", "Hf", "Hf", "Hf", "Ba", "Sr", "Ba", "Sr"], "cell": [[5.723, 0.0, 0.0], [0.0, 5.723, 0.0], [0.0, -5.1e-05, 8.419287]], "positions": [[1.158302, 1.703146, 8.419425], [4.058642, 1.197143, -9.5e-05], [1.664358, 4.525806, 8.419382], [4.564698, 4.019803, -0.000138], [-0.00014, -1.3e-05, 2.104822], [2.861698, 2.861487, 2.104822], [1.664358, 1.197117, 4.209549], [4.564698, 1.703171, 4.209782], [1.158302, 4.019778, 4.209505], [4.058642, 4.525832, 4.209738], [5.72314, -3.8e-05, 6.314465], [2.861302, 2.861462, 6.314465], [-0.0, 0.0, -0.0], [2.8615, 2.8615, -0.0], [-0.0, -2.5e-05, 4.209643], [2.8615, 2.861475, 4.209643], [2.861519, -1.3e-05, 2.104822], [-7.5e-05, 2.861487, 2.104822], [2.861481, -3.8e-05, 6.314465], [7.5e-05, 2.861462, 6.314465]]}}], "superlattice": {"thicknesses_A": {"Ba₀.₅Sr₀.₅HfO₃": 23.2, "SrSnO₃": 26.3}, "atoms_held": [1, 3, 6, 8, 11, 14, 17, 20, 23, 26, 29, 31, 34, 36, 39, 42, 45, 48, 51, 53, 56, 59, 63, 66, 70, 73, 76, 79, 82, 85, 89, 92, 95, 98, 102, 105, 108, 111, 115, 118], "structure_before_relaxing_A": {"symbols": ["O", "O", "O", "O", "O", "O", "O", "O", "O", "O", "O", "O", "O", "O", "O", "O", "O", "O", "O", "O", "O", "O", "O", "O", "O", "O", "O", "O", "O", "O", "O", "O", "O", "Hf", "Hf", "Hf", "Hf", "Hf", "Hf", "Hf", "Hf", "Hf", "Hf", "Hf", "Ba", "Ba", "Ba", "Sr", "Sr", "Sr", "Ba", "Ba", "Sr", "Sr", "Sr", "O", "O", "O", "O", "O", "O", "O", "O", "O", "O", "O", "O", "O", "O", "O", "O", "O", "O", "O", "O", "O", "O", "O", "O", "O", "O", "O", "O", "O", "O", "O", "O", "O", "O", "O", "O", "O", "O", "O", "Sn", "Sn", "Sn", "Sn", "Sn", "Sn", "Sn", "Sn", "Sn", "Sn", "Sn", "Sn", "Sn", "Sr", "Sr", "Sr", "Sr", "Sr", "Sr", "Sr", "Sr", "Sr", "Sr", "Sr", "Sr", "Sr"], "cell": [[5.723, 0.0, 0.0], [0.0, 5.723, 0.0], [0.0, -0.00014, 49.444034]], "positions": [[1.158302, 1.703197, 0.000138], [1.158302, 1.703146, 8.419425], [1.158302, 1.703095, 16.838712], [4.058642, 1.197092, 8.419192], [4.058642, 1.197041, 16.838479], [1.664358, 4.525857, 9.5e-05], [1.664358, 4.525806, 8.419382], [1.664358, 4.525755, 16.838669], [4.564698, 4.019752, 8.419149], [4.564698, 4.019701, 16.838436], [5.72286, 5.722987, 2.104822], [5.72286, 5.722936, 10.524109], [5.72286, 5.722885, 18.943396], [2.861698, 2.861487, 2.104822], [2.861698, 2.861436, 10.524109], [2.861698, 2.861385, 18.943396], [1.664358, 1.197117, 4.209549], [1.664358, 1.197066, 12.628836], [1.664358, 1.197015, 21.048123], [4.564698, 1.703171, 4.209782], [4.564698, 1.70312, 12.629069], [4.564698, 1.703069, 21.048356], [1.158302, 4.019778, 4.209505], [1.158302, 4.019727, 12.628792], [1.158302, 4.019676, 21.048079], [4.058642, 4.525832, 4.209738], [4.058642, 4.525781, 12.629025], [4.058642, 4.52573, 21.048312], [0.00014, 5.722962, 6.314465], [0.00014, 5.722911, 14.733752], [2.861302, 2.861462, 6.314465], [2.861302, 2.861411, 14.733752], [2.861302, 2.86136, 23.153039], [0.0, -0.0, 0.0], [0.0, 5.722949, 8.419287], [0.0, 5.722898, 16.838574], [2.8615, 2.861449, 8.419287], [2.8615, 2.861398, 16.838574], [0.0, 5.722975, 4.209643], [0.0, 5.722924, 12.62893], [0.0, 5.722873, 21.048217], [2.8615, 2.861475, 4.209643], [2.8615, 2.861424, 12.62893], [2.8615, 2.861373, 21.048217], [2.861519, 5.722987, 2.104822], [2.861519, 5.722936, 10.524109], [2.861519, 5.722885, 18.943396], [5.722925, 2.861487, 2.104822], [5.722925, 2.861436, 10.524109], [5.722925, 2.861385, 18.943396], [2.861481, 5.722962, 6.314465], [2.861481, 5.722911, 14.733752], [7.5e-05, 2.861462, 6.314465], [7.5e-05, 2.861411, 14.733752], [7.5e-05, 2.86136, 23.153039], [1.243903, 1.615634, 24.889584], [1.243903, 1.615634, 32.979121], [1.243903, 1.615634, 41.068658], [4.105403, 1.245586, 25.461262], [4.105403, 1.245586, 33.550799], [4.105403, 1.245586, 41.640336], [4.105403, 1.245726, 0.285839], [1.617597, 4.477134, 24.889584], [1.617597, 4.477134, 32.979121], [1.617597, 4.477134, 41.068658], [4.479097, 4.107086, 25.461262], [4.479097, 4.107086, 33.550799], [4.479097, 4.107086, 41.640336], [4.479097, 4.107226, 0.285839], [0.38416, 0.075952, 27.197807], [0.38416, 0.075952, 35.287344], [0.38416, 0.075952, 43.376881], [2.47734, 2.937452, 27.197807], [2.47734, 2.937452, 35.287344], [2.47734, 2.937452, 43.376881], [1.243903, 1.615634, 29.506031], [1.243903, 1.615634, 37.595568], [1.243903, 1.615634, 45.685105], [4.105403, 1.245586, 28.934352], [4.105403, 1.245586, 37.023889], [4.105403, 1.245586, 45.113426], [1.617597, 4.477134, 29.506031], [1.617597, 4.477134, 37.595568], [1.617597, 4.477134, 45.685105], [4.479097, 4.107086, 28.934352], [4.479097, 4.107086, 37.023889], [4.479097, 4.107086, 45.113426], [5.33884, 5.646768, 23.153039], [5.33884, 5.646768, 31.242576], [5.33884, 5.646768, 39.332113], [5.33884, 5.646768, 47.42165], [3.24566, 2.785268, 31.242576], [3.24566, 2.785268, 39.332113], [3.24566, 2.785268, 47.42165], [0.0, 5.72286, 25.175423], [0.0, 5.72286, 33.26496], [0.0, 5.72286, 41.354497], [2.8615, 2.86136, 25.175423], [2.8615, 2.86136, 33.26496], [2.8615, 2.86136, 41.354497], [2.8615, 2.8615, -0.0], [0.0, 5.72286, 29.220192], [0.0, 5.72286, 37.309729], [0.0, 5.72286, 45.399266], [2.8615, 2.86136, 29.220192], [2.8615, 2.86136, 37.309729], [2.8615, 2.86136, 45.399266], [2.892675, 5.571469, 27.197807], [2.892675, 5.571469, 35.287344], [2.892675, 5.571469, 43.376881], [5.691825, 2.709969, 27.197807], [5.691825, 2.709969, 35.287344], [5.691825, 2.709969, 43.376881], [2.830325, 0.151251, 23.153039], [2.830325, 0.151251, 31.242576], [2.830325, 0.151251, 39.332113], [2.830325, 0.151251, 47.42165], [0.031175, 3.012751, 31.242576], [0.031175, 3.012751, 39.332113], [0.031175, 3.012751, 47.42165]]}, "structure_after_relaxing_A": {"symbols": ["O", "O", "O", "O", "O", "O", "O", "O", "O", "O", "O", "O", "O", "O", "O", "O", "O", "O", "O", "O", "O", "O", "O", "O", "O", "O", "O", "O", "O", "O", "O", "O", "O", "Hf", "Hf", "Hf", "Hf", "Hf", "Hf", "Hf", "Hf", "Hf", "Hf", "Hf", "Ba", "Ba", "Ba", "Sr", "Sr", "Sr", "Ba", "Ba", "Sr", "Sr", "Sr", "O", "O", "O", "O", "O", "O", "O", "O", "O", "O", "O", "O", "O", "O", "O", "O", "O", "O", "O", "O", "O", "O", "O", "O", "O", "O", "O", "O", "O", "O", "O", "O", "O", "O", "O", "O", "O", "O", "O", "Sn", "Sn", "Sn", "Sn", "Sn", "Sn", "Sn", "Sn", "Sn", "Sn", "Sn", "Sn", "Sn", "Sr", "Sr", "Sr", "Sr", "Sr", "Sr", "Sr", "Sr", "Sr", "Sr", "Sr", "Sr", "Sr"], "cell": [[5.723, 0.0, 0.0], [0.0, 5.723, 0.0], [0.0, -0.00014, 49.444034]], "positions": [[1.262636, 1.644948, -0.129751], [1.158302, 1.703146, 8.419425], [1.153509, 1.708397, 16.817291], [4.058642, 1.197092, 8.419192], [4.065228, 1.210497, 16.868103], [1.647097, 4.499387, -0.180093], [1.664358, 4.525806, 8.419382], [1.664808, 4.532635, 16.817318], [4.564698, 4.019752, 8.419149], [4.553945, 4.031121, 16.856727], [5.845121, 5.74628, 2.118268], [5.72286, 5.722936, 10.524109], [5.782694, 5.684777, 18.949066], [2.671325, 2.878301, 2.11072], [2.861698, 2.861436, 10.524109], [2.761947, 2.869106, 18.949512], [1.660709, 1.191313, 4.262943], [1.664358, 1.197066, 12.628836], [1.692389, 1.178623, 21.197106], [4.538573, 1.68288, 4.148516], [4.564698, 1.70312, 12.629069], [4.59779, 1.73512, 20.894021], [1.145357, 4.012592, 4.289985], [1.158302, 4.019727, 12.628792], [1.170224, 4.031153, 21.126755], [4.067322, 4.506038, 4.158575], [4.058642, 4.525781, 12.629025], [4.022874, 4.569623, 21.035183], [-0.032942, 5.74697, 6.31758], [0.00014, 5.722911, 14.733752], [2.906649, 2.85972, 6.311872], [2.861302, 2.861411, 14.733752], [3.109494, 2.800914, 23.121644], [-0.001601, 0.019256, 0.024883], [0.0, 5.722949, 8.419287], [0.003478, 5.727798, 16.841075], [2.8615, 2.861449, 8.419287], [2.854079, 2.867257, 16.841504], [0.004968, 5.717849, 4.214704], [0.0, 5.722924, 12.62893], [-0.004834, 5.735293, 21.054601], [2.84303, 2.858633, 4.209216], [2.8615, 2.861424, 12.62893], [2.880664, 2.867004, 21.054544], [2.8682, 5.721043, 2.09393], [2.861519, 5.722936, 10.524109], [2.861566, 5.738654, 18.961517], [5.740639, 2.840997, 2.137206], [5.722925, 2.861436, 10.524109], [5.75091, 2.896863, 18.920376], [2.86333, 5.71268, 6.313343], [2.861481, 5.722911, 14.733752], [-0.022813, 2.841029, 6.319791], [7.5e-05, 2.861411, 14.733752], [-0.013222, 2.88817, 23.10077], [1.197722, 1.644232, 24.937526], [1.243903, 1.615634, 32.979121], [1.244078, 1.617071, 41.067083], [4.069584, 1.187603, 25.383621], [4.105403, 1.245586, 33.550799], [4.105659, 1.245681, 41.640334], [4.12174, 1.273312, 0.147036], [1.655902, 4.495133, 24.913535], [1.617597, 4.477134, 32.979121], [1.619279, 4.478744, 41.071108], [4.511231, 4.054266, 25.354824], [4.479097, 4.107086, 33.550799], [4.481123, 4.107264, 41.642032], [4.529551, 4.075046, 0.23388], [0.355722, 0.049201, 27.185563], [0.38416, 0.075952, 35.287344], [0.381248, 0.08263, 43.375111], [2.509054, 2.929132, 27.1857], [2.47734, 2.937452, 35.287344], [2.483295, 2.933561, 43.37673], [1.238674, 1.613285, 29.483559], [1.243903, 1.615634, 37.595568], [1.238351, 1.625682, 45.686207], [4.097458, 1.227271, 28.928996], [4.105403, 1.245586, 37.023889], [4.096733, 1.235493, 45.142453], [1.625082, 4.474881, 29.491283], [1.617597, 4.477134, 37.595568], [1.635161, 4.492639, 45.668626], [4.490059, 4.087983, 28.931787], [4.479097, 4.107086, 37.023889], [4.490313, 4.098233, 45.126786], [5.487088, 5.728497, 23.121283], [5.343063, 5.643634, 31.238913], [5.33884, 5.646768, 39.332113], [5.417075, 5.657189, 47.420051], [3.242348, 2.779531, 31.239042], [3.24566, 2.785268, 39.332113], [3.202389, 2.820207, 47.424153], [0.014355, 5.700044, 25.155782], [0.0, 5.72286, 33.26496], [0.000485, 5.724051, 41.353389], [2.85113, 2.833966, 25.155904], [2.8615, 2.86136, 33.26496], [2.86264, 2.861717, 41.354597], [2.88587, 2.890474, 0.029437], [-0.002603, 5.713803, 29.212928], [0.0, 5.72286, 37.309729], [0.008377, 5.719571, 45.396341], [2.866478, 2.852988, 29.212895], [2.8615, 2.86136, 37.309729], [2.859641, 2.864341, 45.401257], [2.885715, 5.558852, 27.179595], [2.892675, 5.571469, 35.287344], [2.894763, 5.572156, 43.380361], [5.700483, 2.700202, 27.169643], [5.691825, 2.709969, 35.287344], [5.693797, 2.71019, 43.380465], [2.893567, 0.035028, 23.140437], [2.830285, 0.147008, 31.237386], [2.830325, 0.151251, 39.332113], [2.860399, 0.148259, 47.414168], [0.033109, 3.008164, 31.234885], [0.031175, 3.012751, 39.332113], [0.024235, 2.988744, 47.450911]]}}, "run_times": ["r²SCAN relaxation of a strained layer in the DFT code, 4 runs (20 atoms): 24 to 65 s each on 16 vCPUs (AMD EPYC).", "r²SCAN bands and permittivity of a strained layer in the DFT code, 2 runs (20 atoms): 63 to 258 s each on 16 vCPUs (AMD EPYC, Intel Xeon).", "r²SCAN, HSE06, dielectric-dependent hybrid and spin–orbit levels of a strained layer in the DFT code, 2 runs (20 atoms): 184 to 205 s each on 16 vCPUs (AMD EPYC, Intel Xeon).", "r²SCAN relaxation of the superlattice (120 atoms): 569 s on 16 vCPUs (Intel Xeon)."]}